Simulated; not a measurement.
{"material": "amorphous SiO₂/largely crystalline HfO₂ with an oxide layer of 75% Li and 25% Ba", "family": "dipole layers between amorphous silica and largely crystalline hafnia", "design": {"dopant": "Li", "codopant": "Ba", "share": 25}, "added_cations_1e14_per_cm2": {"Ba": 1.81, "Li": 5.44}, "method": "Learned potentials made this structure. NEP89 quenched the two films, and PET-MAD relaxed them, and then, with every mass set to 25 u, melted the middle of the stack at 5000 K, held it at 3200 K for 4.5 ps, cooled it to 1400 K in 9 ps and then to 100 K, and relaxed it. r²SCAN at 500 eV (PAW, Γ point, dipole correction) then relaxed it for up to 12 steps, towards 0.12 eV/Å. Atoms tagged 0 stayed where the potentials put them, and those tagged 2 moved as one body. The undoped stacks' and crystalline oxides' values were calculated beforehand in the DFT code, with the same PAW files. A threshold shift is the vacuum step of a blank, which is the same stack with a layer of HfO₂, less this stack's.", "check_against_measurements": "This method missed its check: for six elements, differences between mean shifts were 0.32 V off, where 0.25 was allowed and predicting no change gives 0.44. That supports a large change's direction, and not its size. The other quantities are unchecked. No measured shift was compared for Ba. No measured shift was compared for Li.", "limits": "There is no silicon channel, gate metal or fixed charge, and the layer was put at the interface by hand. The potentials have no explicit long-range electrostatics. PET-MAD's energies favour large dipoles more than r²SCAN's do, so it probably exaggerates differences between layers. The slab's free faces can set its gap. The melt's height is fixed by an assumed volume for each oxide, which the added thickness mostly repeats.", "note": "This is one small glass. Its step scatters from glass to glass by 0.6 to 1.2 V, depending on the layer, so only the mean of many is a prediction. A state's shares are as the DFT code divides it among the atoms, and another division would give other shares.", "zero_of_the_shifts": "The blank only adds HfO₂ to HfO₂, which should shift nothing, yet its vacuum step lies 0.26 ± 0.05 V from that of the stack with no layer, for an unknown cause. So the zero of these shifts is unsure by about that much, and those from the blank were mostly more negative than the measured ones.", "threshold_shift_of_all_cells_V": {"mean": -1.077, "standard_error": 0.077, "cells": 126, "mean_from_the_stack_with_no_layer": -0.805}, "r2SCAN": {"vacuum_step_hafnia_less_silica_eV": 0.576, "slab_gap_eV": 3.75, "highest_filled_state_shares": {"O": 0.95, "Si": 0.0, "Hf": 0.04, "Li": 0.0, "Ba": 0.0}, "lowest_empty_state_shares": {"O": 0.7, "Si": 0.26, "Hf": 0.0, "Li": 0.04, "Ba": 0.0}, "threshold_shift_V": -2.482, "largest_force_left_eV_per_angstrom": 0.091, "dopants": {"Ba": {"effective_coordination_number": 5.16, "oxygen_bond_angstrom": 2.676, "share_of_its_oxygens_on_Si": 0.67, "share_of_its_oxygens_on_Hf": 0.5}, "Li": {"effective_coordination_number": 2.73, "oxygen_bond_angstrom": 1.891, "share_of_its_oxygens_on_Si": 0.5, "share_of_its_oxygens_on_Hf": 0.56}}, "Si_O_Si_bridges": 43, "oxygens_on_one_Si": 10, "O_O_bonds": 0}, "structure_from_the_learned_potentials": {"cell_angstrom": [10.5, 10.5, 28.0], "elements": "O O O O O Si O Si O O O O Si O Si O Si O Si O O O O Si O Si Si Si O Si O O O Si O Si Si O Si Si O O Si O O Si O Si O O O O O O O Si Si O O O O Si O O O O O O Si O O Si O Hf O O O O Hf Hf O O Hf O O Hf O O Hf O Hf O O O O O Hf O Hf O O O O O O O Hf O O O Hf Hf Hf O O Hf O Hf Hf O O O Hf Hf Hf O O O O O O Hf Hf Hf O O Hf O O O O O O Hf Li Li Ba Li O Li O O O Li Ba Li O", "tags": "0001011101010110011000000001011011100000001011011100110001011111101111011222212112112211212122221211222212212112211212122211112221121112111112121111111111111", "positions_angstrom": [[1.98, 3.914, 8.065], [7.871, 2.614, 8.183], [5.545, 5.747, 6.687], [5.41, 8.091, 10.534], [4.013, 0.08, 6.107], [2.555, 2.546, 14.226], [3.753, 6.012, 10.034], [0.081, 6.109, 11.233], [9.98, 6.447, 5.305], [9.187, 3.84, 14.629], [4.756, 4.007, 8.455], [4.542, 1.269, 11.952], [0.583, 4.335, 8.795], [7.319, 9.684, 9.75], [5.913, 1.326, 12.82], [0.914, 9.46, 9.045], [7.845, 2.907, 6.568], [10.14, 5.292, 12.644], [2.356, 10.11, 9.569], [8.814, 4.104, 6.047], [8.344, 1.584, 5.733], [6.611, 7.559, 8.364], [1.002, 4.284, 5.651], [5.262, 9.753, 6.723], [1.362, 9.98, 6.531], [8.335, 0.04, 6.255], [10.143, 5.045, 6.146], [10.479, 3.662, 15.626], [5.351, 8.254, 6.1], [7.043, 4.033, 11.668], [1.266, 3.431, 14.719], [2.798, 0.661, 8.359], [9.391, 6.85, 10.501], [8.076, 10.412, 11.028], [2.668, 1.141, 14.97], [9.176, 7.733, 5.944], [5.084, 4.227, 6.885], [10.095, 8.07, 7.24], [2.203, 3.553, 6.477], [0.196, 9.522, 7.596], [6.27, 3.27, 6.317], [4.989, 9.603, 8.31], [3.147, 1.931, 11.435], [9.394, 0.018, 7.51], [8.642, 1.288, 10.367], [4.388, 4.492, 9.974], [2.123, 1.965, 6.172], [3.894, 7.492, 10.8], [9.222, 9.611, 11.73], [5.733, 4.605, 10.913], [6.756, 10.362, 6.594], [8.835, 9.25, 5.326], [5.694, 1.101, 14.395], [6.908, 0.196, 12.175], [10.26, 2.956, 8.967], [2.582, 0.539, 6.759], [6.294, 7.138, 6.817], [3.046, 8.73, 10.086], [7.734, 7.048, 6.136], [3.96, 7.332, 12.382], [7.522, 5.106, 12.825], [8.92, 5.2, 13.71], [8.861, 6.398, 14.784], [1.192, 7.138, 11.745], [2.321, 0.697, 10.759], [10.331, 5.324, 7.748], [3.48, 3.272, 10.562], [0.78, 4.986, 10.235], [8.761, 2.639, 9.534], [8.205, 3.798, 10.554], [3.7, 4.014, 6.069], [6.061, 8.816, 9.286], [5.12, 4.759, 18.135], [1.729, 7.418, 21.167], [5.227, 0.735, 22.695], [10.479, 1.048, 20.868], [5.226, 3.542, 22.633], [2.957, 4.661, 16.841], [8.73, 2.168, 21.162], [4.291, 0.388, 15.945], [4.108, 2.374, 16.85], [1.727, 0.735, 22.69], [3.534, 3.383, 18.52], [4.062, 9.166, 14.988], [5.231, 8.795, 22.641], [5.23, 7.419, 21.171], [6.351, 8.078, 14.162], [3.214, 10.422, 17.622], [3.48, 10.084, 22.266], [5.304, 7.823, 19.134], [10.481, 10.086, 22.264], [6.69, 2.733, 12.553], [3.479, 1.049, 20.875], [8.73, 5.983, 22.692], [5.224, 5.981, 22.694], [6.983, 8.827, 20.69], [4.813, 4.206, 15.984], [10.479, 6.301, 20.872], [9.098, 0.939, 17.511], [4.888, 5.936, 14.983], [1.728, 5.982, 22.688], [3.479, 6.302, 20.872], [1.725, 3.542, 22.627], [6.978, 6.303, 20.879], [6.674, 3.467, 16.489], [3.472, 3.572, 20.677], [10.476, 4.831, 22.257], [5.66, 9.475, 17.128], [10.479, 8.822, 20.686], [8.746, 7.422, 19.057], [10.431, 3.814, 18.595], [3.475, 4.832, 22.258], [5.228, 2.168, 21.166], [1.474, 5.069, 19.003], [0.269, 7.384, 17.025], [6.98, 10.085, 22.27], [3.835, 3.534, 14.308], [1.728, 2.167, 21.159], [7.096, 8.626, 18.407], [1.732, 8.793, 22.636], [8.728, 3.544, 22.631], [10.474, 3.573, 20.674], [1.865, 6.248, 17.513], [5.338, 7.751, 15.786], [10.268, 8.773, 18.484], [8.476, 10.091, 18.864], [6.977, 3.576, 20.68], [6.979, 1.053, 20.881], [8.731, 8.794, 22.644], [1.774, 7.878, 18.999], [8.272, 0.842, 15.82], [6.977, 4.833, 22.263], [6.818, 3.772, 18.473], [3.633, 8.761, 18.53], [6.85, 6.957, 17.029], [8.734, 0.736, 22.692], [8.842, 6.535, 16.85], [1.686, 2.451, 18.935], [5.315, 2.42, 19.114], [8.654, 4.885, 18.185], [0.198, 5.004, 16.544], [3.488, 8.826, 20.685], [8.725, 2.428, 18.946], [8.73, 7.421, 21.172], [4.829, 8.851, 13.269], [5.855, 6.48, 13.298], [2.327, 6.097, 13.758], [1.753, 1.075, 17.506], [3.475, 7.409, 17.044], [7.243, 2.192, 15.228], [2.208, 2.393, 12.644], [0.312, 10.448, 17.612], [8.699, 8.615, 16.891], [8.562, 6.98, 8.994], [8.517, 9.3, 14.278], [10.454, 8.507, 10.953], [10.336, 2.588, 16.833]]}, "structure_after_r2SCAN": {"cell_angstrom": [10.5, 10.5, 28.0], "elements": "O O O O O Si O Si O O O O Si O Si O Si O Si O O O O Si O Si Si Si O Si O O O Si O Si Si O Si Si O O Si O O Si O Si O O O O O O O Si Si O O O O Si O O O O O O Si O O Si O Hf O O O O Hf Hf O O Hf O O Hf O O Hf O Hf O O O O O Hf O Hf O O O O O O O Hf O O O Hf Hf Hf O O Hf O Hf Hf O O O Hf Hf Hf O O O O O O Hf Hf Hf O O Hf O O O O O O Hf Li Li Ba Li O Li O O O Li Ba Li O", "tags": "0001011101010110011000000001011011100000001011011100110001011111101111011222212112112211212122221211222212212112211212122211112221121112111112121111111111111", "positions_angstrom": [[1.98, 3.914, 8.065], [7.871, 2.614, 8.183], [5.545, 5.747, 6.687], [5.397, 8.08, 10.518], [4.013, 0.08, 6.107], [2.419, 2.673, 14.114], [3.707, 6.048, 9.951], [0.062, 6.173, 11.18], [9.98, 6.447, 5.305], [9.053, 3.954, 14.514], [4.756, 4.007, 8.455], [4.487, 1.362, 11.854], [0.583, 4.335, 8.795], [7.292, 9.726, 9.706], [5.848, 1.413, 12.735], [0.914, 9.46, 9.045], [7.845, 2.907, 6.568], [10.064, 5.399, 12.579], [2.339, 10.126, 9.572], [8.814, 4.104, 6.047], [8.344, 1.584, 5.733], [6.611, 7.559, 8.364], [1.002, 4.284, 5.651], [5.262, 9.753, 6.723], [1.362, 9.98, 6.531], [8.335, 0.04, 6.255], [10.143, 5.045, 6.146], [10.354, 3.785, 15.495], [5.351, 8.254, 6.1], [6.995, 4.109, 11.596], [1.128, 3.575, 14.563], [2.798, 0.661, 8.359], [9.391, 6.915, 10.418], [8.027, 10.461, 10.994], [2.512, 1.273, 14.865], [9.176, 7.733, 5.944], [5.084, 4.227, 6.885], [10.095, 8.07, 7.24], [2.203, 3.553, 6.477], [0.196, 9.522, 7.596], [6.27, 3.27, 6.317], [4.989, 9.603, 8.31], [3.068, 1.99, 11.376], [9.394, 0.018, 7.51], [8.63, 1.332, 10.363], [4.33, 4.528, 9.94], [2.123, 1.965, 6.172], [3.862, 7.499, 10.767], [9.154, 9.624, 11.678], [5.671, 4.654, 10.86], [6.756, 10.362, 6.594], [8.835, 9.25, 5.326], [5.591, 1.235, 14.3], [6.83, 0.269, 12.092], [10.26, 2.956, 8.967], [2.582, 0.539, 6.759], [6.294, 7.138, 6.817], [3.053, 8.761, 10.059], [7.734, 7.048, 6.136], [3.918, 7.34, 12.338], [7.442, 5.219, 12.713], [8.823, 5.325, 13.615], [8.727, 6.528, 14.669], [1.172, 7.212, 11.666], [2.262, 0.725, 10.735], [10.331, 5.324, 7.748], [3.394, 3.324, 10.493], [0.76, 5.012, 10.221], [8.754, 2.675, 9.534], [8.168, 3.868, 10.489], [3.7, 4.014, 6.069], [6.054, 8.816, 9.287], [4.976, 4.885, 17.976], [1.567, 7.547, 21.001], [5.064, 0.864, 22.528], [10.316, 1.178, 20.702], [5.063, 3.671, 22.466], [2.822, 4.802, 16.686], [8.567, 2.297, 20.996], [4.156, 0.513, 15.828], [3.966, 2.508, 16.687], [1.564, 0.864, 22.523], [3.371, 3.513, 18.359], [3.925, 9.314, 14.827], [5.068, 8.924, 22.474], [5.068, 7.548, 21.005], [6.231, 8.212, 14.031], [3.063, 10.555, 17.481], [3.317, 10.213, 22.1], [5.141, 7.948, 18.96], [10.318, 10.215, 22.098], [6.664, 2.798, 12.464], [3.316, 1.179, 20.708], [8.567, 6.112, 22.526], [5.062, 6.111, 22.528], [6.82, 8.956, 20.523], [4.684, 4.332, 15.85], [10.316, 6.431, 20.706], [8.954, 1.074, 17.367], [4.772, 6.068, 14.852], [1.565, 6.111, 22.521], [3.316, 6.431, 20.706], [1.563, 3.672, 22.461], [6.816, 6.432, 20.713], [6.547, 3.613, 16.336], [3.31, 3.701, 20.511], [10.314, 4.96, 22.09], [5.508, 9.627, 16.98], [10.316, 8.952, 20.52], [8.586, 7.549, 18.891], [10.294, 3.933, 18.453], [3.312, 4.961, 22.092], [5.065, 2.297, 20.999], [1.339, 5.184, 18.857], [0.105, 7.508, 16.874], [6.818, 10.214, 22.104], [3.694, 3.67, 14.161], [1.565, 2.296, 20.992], [6.937, 8.772, 18.266], [1.57, 8.922, 22.47], [8.565, 3.673, 22.464], [10.311, 3.702, 20.507], [1.703, 6.379, 17.377], [5.201, 7.893, 15.644], [10.113, 8.909, 18.325], [8.329, 10.228, 18.714], [6.814, 3.705, 20.513], [6.816, 1.182, 20.714], [8.568, 8.924, 22.478], [1.617, 7.994, 18.837], [8.138, 0.981, 15.675], [6.814, 4.962, 22.097], [6.667, 3.9, 18.331], [3.47, 8.881, 18.366], [6.701, 7.101, 16.879], [8.571, 0.865, 22.525], [8.681, 6.655, 16.748], [1.529, 2.566, 18.761], [5.157, 2.55, 18.943], [8.512, 5.01, 18.049], [0.071, 5.127, 16.404], [3.325, 8.955, 20.518], [8.572, 2.558, 18.79], [8.568, 7.55, 21.006], [4.71, 8.955, 13.155], [5.753, 6.592, 13.212], [2.229, 6.265, 13.815], [1.594, 1.197, 17.333], [3.297, 7.552, 16.852], [7.127, 2.339, 15.098], [2.086, 2.455, 12.537], [0.157, 10.564, 17.434], [8.542, 8.746, 16.759], [8.514, 6.984, 8.956], [8.446, 9.4, 14.216], [10.412, 8.562, 10.923], [10.214, 2.7, 16.682]]}, "run_times": ["melt and quench of 2 cells with the learned potential PET-MAD, 64 runs (157 atoms): 1,957 to 4,808 s each on 4 vCPUs (AMD EPYC, Intel Xeon).", "r²SCAN relaxation, 126 runs (157 atoms): 85 to 944 s each on 16 vCPUs (AMD EPYC, Intel Xeon).", "HSE06 single point, 4 runs (157 atoms): 383 to 562 s each on 16 vCPUs (AMD EPYC)."]}